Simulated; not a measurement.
{"formula": "Na2LaNdSe4", "space_group": "P2/m", "property": "band gap", "method": {"name": "HSE06, without phonons or spin–orbit coupling", "program": "our DFT code", "known_error": "In our tests on six semiconductors with 4f electrons in the core, HSE06's gap was narrower than the measured one, mostly an edge of absorption, by 0.35 eV on average and by up to 0.6."}, "notes": ["HSE06's band edges were sought on its k-mesh, at points where the ground state's bands lie at or near their edges, and where its own levels pointed to a narrower gap. So a place that symmetry doesn't fix is usually taken from those bands, and is only rough.", "Real 4f levels can lie within the gap, and absorb light below it.", "Coordinates of k are in the reciprocal axes of the conventional cell.", "The remaining notes are on the crystal's structure and ground state.", "Nd is calculated as trivalent, with its 4f electrons held in the core, so their moment and levels are left out. Its PAW file is pslibrary's, regenerated with an added f projector that was set by agreement with VASP."], "values": {"band_gap_eV": 2.64, "gap_type": "indirect", "valence_top_at": "near k = (0, 0.12, 0)", "conduction_bottom_at": "zone-boundary point k = (0.5, 0.5, −0.5)", "least_direct_gap_eV": 2.68, "least_direct_gap_at": "Γ"}, "structure": {"cell": {"a": 7.295, "b": 4.298, "c": 7.447, "beta": 109.89}, "sites": [["Na", "1a", 0, 0, 0], ["Na", "1f", 0, 0.5, 0.5], ["La", "1e", 0.5, 0.5, 0], ["Nd", "1g", 0.5, 0, 0.5], ["Se", "2m", 0.258, 0, 0.7488], ["Se", "2n", 0.2593, 0.5, 0.2567]], "relaxed_in": "r²SCAN+rVV10", "starting_structure": "a calculated one from the Alexandria database"}, "ground_state": {"method": "r²SCAN+rVV10", "program": "our DFT code", "energy_above_hull_meV_per_atom": 1, "band_gap_eV": 2.23, "magnetic_order_without_4f_moments": "none"}, "run_times": {"this_property": ["Our DFT code, HSE06 single point with band energies (8 atoms, 48 k-points, bands at 5 k-points): 3.0 min on 16 vCPUs (Intel Xeon)."]}}